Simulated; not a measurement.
{"series": "on α-cristobalite SiO₂(101) with 4.9 single silanols per nm²: first SnCl₄ binds at O–H and loses Cl as HCl; then H₂O replaces the grafted group's Cl with OH, releasing HCl (three times); and in this step ZrL₄ binds at the grafted group's O–H and loses L as HL", "what_changes": "the ligand L", "about": "These values are gathered from the members' own records, and the series may have further members that aren't given here. A pair of members is compared in the methods that have both. The methods disagree on it if two put it in opposite orders, each by more than any stated margin, and it's otherwise too close to tell if one is within that margin. Signs are counted likewise. A percentage is null where the mean size is within the margin. Agreement between methods doesn't show that they're right.", "quantities": [{"quantity": "the adsorption energy, in eV", "methods_and_checks": ["Plane-wave PAW DFT on slabs in VASP 6.6.1, with no zero-point terms. A learned potential proposed the structures, r²SCAN+rVV10 converged them, and any other method is a single point on those. This sort of step missed our check against measurements. Against 4 measured apparent activation energies, of silanes with silica's OH and of water with Al–CH₃, with zero-point terms added, r²SCAN+rVV10 was off by 0.27 eV on average (31% of their mean size), and too low in 2. On the same structures the error was 0.26 eV (30%) in HSE06-D3(BJ), 0.28 eV (33%) in rev-vdW-DF2, 0.48 eV (56%) in RPBE. Of 5 differences over 0.3 eV between those cases, r²SCAN+rVV10 had the right sign in 3, and was off by 0.45 eV (55%) on average. One reference was measured in supercritical CO₂, and one is our slope through two measured rates. No barrier of a metal precursor, or on a nitride, was checked. As a rough test of energies, one molecule's ligand exchanges in r²SCAN+rVV10 released this share of a whole cycle's measured heat, which includes the film's condensation: 72% for Al₂O₃. These checks, and any counts of repeated searches, are from calculations in our DFT code, another code. On our DFT code's structures for 81 cases, VASP's barriers and energies differed from that code's by a mean 0.016 eV in r²SCAN+rVV10 (1.4% of their mean size), by 0.009 eV or less in HSE06-D3(BJ) and RPBE (under 1%), and by 0.031 eV in rev-vdW-DF2 (3%). In the 38 quickest of 64 cases that were repeated whole, r²SCAN+rVV10's values differed by a median 0.013 eV (1%). But three of those searches ended with another path or site, and had values up to fourfold, or 1.5 eV, apart. RPBE has no dispersion term, so can put a state that dispersion binds, as it does a large adsorbed molecule, far too high. The methods' agreement is therefore also counted without it. A value “on a cluster” is a hybrid's on the slab, corrected to the named method on a cluster that is cut from it, and so isn't independent of that hybrid's."], "members": [{"member": "Cl", "note": "Its own record lists a doubt. In its adsorbed state a bond of the surface's own has already changed. Its largest rise ends at a product far above its lowest. It counts from a metastable hydroxide, unlike some other steps on grafted hydroxides, so a difference from those can be that of their forms. In such a lowest product the bridging O usually keeps an H, and the graft can gain a further bond to the surface, which the value includes.", "r²SCAN+rVV10": -1.8, "HSE06-D3(BJ)": -1.85, "rev-vdW-DF2": -1.59, "RPBE": -0.46, "ωB97M-V on a cluster": -1.97}, {"member": "NMe₂", "note": "Its own record lists a doubt. It counts from a metastable hydroxide, unlike some other steps on grafted hydroxides, so a difference from those can be that of their forms. In such a lowest product the bridging O usually keeps an H, and the graft can gain a further bond to the surface, which the value includes.", "r²SCAN+rVV10": -2.68, "HSE06-D3(BJ)": -2.46, "rev-vdW-DF2": -2.37, "RPBE": -0.37, "ωB97M-V on a cluster": -2.74}], "agreement": {"margin": 0.03, "all methods but RPBE and ωB97M-V on a cluster": {"on_each_member's_sign": {"agree": 2, "disagree": 0}, "on_each_pair's_order": {"agree": 1, "disagree": 0}}, "all methods": {"on_each_member's_sign": {"agree": 2, "disagree": 0}, "on_each_pair's_order": {"agree": 0, "disagree": 1}}, "HSE06-D3(BJ) against r²SCAN+rVV10": {"on_each_member's_sign": {"agree": 2, "disagree": 0}, "on_each_pair's_order": {"agree": 1, "disagree": 0}, "mean_difference": 0.085, "mean_absolute_difference_as_percent_of_the_mean_size": 6.0, "mean_absolute_difference_in_changes_between_members_as_percent_of_their_mean_size": 30.7}, "rev-vdW-DF2 against r²SCAN+rVV10": {"on_each_member's_sign": {"agree": 2, "disagree": 0}, "on_each_pair's_order": {"agree": 1, "disagree": 0}, "mean_difference": 0.26, "mean_absolute_difference_as_percent_of_the_mean_size": 11.6, "mean_absolute_difference_in_changes_between_members_as_percent_of_their_mean_size": 11.4}, "RPBE against r²SCAN+rVV10": {"on_each_member's_sign": {"agree": 2, "disagree": 0}, "on_each_pair's_order": {"agree": 0, "disagree": 1}, "mean_difference": 1.83, "mean_absolute_difference_as_percent_of_the_mean_size": 81.5, "mean_absolute_difference_in_changes_between_members_as_percent_of_their_mean_size": 110.2}, "ωB97M-V on a cluster against r²SCAN+rVV10": {"on_each_member's_sign": {"agree": 2, "disagree": 0}, "on_each_pair's_order": {"agree": 1, "disagree": 0}, "mean_difference": -0.115, "mean_absolute_difference_as_percent_of_the_mean_size": 5.1, "mean_absolute_difference_in_changes_between_members_as_percent_of_their_mean_size": 12.5}}}, {"quantity": "the reaction energy, in eV", "methods_and_checks": ["Plane-wave PAW DFT on slabs in VASP 6.6.1, with no zero-point terms. A learned potential proposed the structures, r²SCAN+rVV10 converged them, and any other method is a single point on those. This sort of step missed our check against measurements. Against 4 measured apparent activation energies, of silanes with silica's OH and of water with Al–CH₃, with zero-point terms added, r²SCAN+rVV10 was off by 0.27 eV on average (31% of their mean size), and too low in 2. On the same structures the error was 0.26 eV (30%) in HSE06-D3(BJ), 0.28 eV (33%) in rev-vdW-DF2, 0.48 eV (56%) in RPBE. Of 5 differences over 0.3 eV between those cases, r²SCAN+rVV10 had the right sign in 3, and was off by 0.45 eV (55%) on average. One reference was measured in supercritical CO₂, and one is our slope through two measured rates. No barrier of a metal precursor, or on a nitride, was checked. As a rough test of energies, one molecule's ligand exchanges in r²SCAN+rVV10 released this share of a whole cycle's measured heat, which includes the film's condensation: 72% for Al₂O₃. These checks, and any counts of repeated searches, are from calculations in our DFT code, another code. On our DFT code's structures for 81 cases, VASP's barriers and energies differed from that code's by a mean 0.016 eV in r²SCAN+rVV10 (1.4% of their mean size), by 0.009 eV or less in HSE06-D3(BJ) and RPBE (under 1%), and by 0.031 eV in rev-vdW-DF2 (3%). In the 38 quickest of 64 cases that were repeated whole, r²SCAN+rVV10's values differed by a median 0.013 eV (1%). But three of those searches ended with another path or site, and had values up to fourfold, or 1.5 eV, apart. RPBE has no dispersion term, so can put a state that dispersion binds, as it does a large adsorbed molecule, far too high. The methods' agreement is therefore also counted without it. A value “on a cluster” is a hybrid's on the slab, corrected to the named method on a cluster that is cut from it, and so isn't independent of that hybrid's."], "members": [{"member": "Cl", "note": "Its own record lists a doubt. Its largest rise ends at a product far above its lowest. It counts from a metastable hydroxide, unlike some other steps on grafted hydroxides, so a difference from those can be that of their forms. In such a lowest product the bridging O usually keeps an H, and the graft can gain a further bond to the surface, which the value includes.", "r²SCAN+rVV10": -1.25, "HSE06-D3(BJ)": -1.31, "rev-vdW-DF2": -1.11, "RPBE": -0.28}, {"member": "NMe₂", "note": "Its own record lists a doubt. It counts from a metastable hydroxide, unlike some other steps on grafted hydroxides, so a difference from those can be that of their forms. In such a lowest product the bridging O usually keeps an H, and the graft can gain a further bond to the surface, which the value includes.", "r²SCAN+rVV10": -2.41, "HSE06-D3(BJ)": -2.31, "rev-vdW-DF2": -2.14, "RPBE": -0.74}], "agreement": {"margin": 0.03, "all methods but RPBE": {"on_each_member's_sign": {"agree": 2, "disagree": 0}, "on_each_pair's_order": {"agree": 1, "disagree": 0}}, "all methods": {"on_each_member's_sign": {"agree": 2, "disagree": 0}, "on_each_pair's_order": {"agree": 1, "disagree": 0}}, "HSE06-D3(BJ) against r²SCAN+rVV10": {"on_each_member's_sign": {"agree": 2, "disagree": 0}, "on_each_pair's_order": {"agree": 1, "disagree": 0}, "mean_difference": 0.02, "mean_absolute_difference_as_percent_of_the_mean_size": 4.4, "mean_absolute_difference_in_changes_between_members_as_percent_of_their_mean_size": 13.8}, "rev-vdW-DF2 against r²SCAN+rVV10": {"on_each_member's_sign": {"agree": 2, "disagree": 0}, "on_each_pair's_order": {"agree": 1, "disagree": 0}, "mean_difference": 0.205, "mean_absolute_difference_as_percent_of_the_mean_size": 11.2, "mean_absolute_difference_in_changes_between_members_as_percent_of_their_mean_size": 11.2}, "RPBE against r²SCAN+rVV10": {"on_each_member's_sign": {"agree": 2, "disagree": 0}, "on_each_pair's_order": {"agree": 1, "disagree": 0}, "mean_difference": 1.32, "mean_absolute_difference_as_percent_of_the_mean_size": 72.1, "mean_absolute_difference_in_changes_between_members_as_percent_of_their_mean_size": 60.3}}}]}